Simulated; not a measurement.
{"formula": "Ba3CeV2O9", "space_group": "C2", "property": "relaxed structure and formation energy", "method": {"name": "r²SCAN+U (U = 1 eV on Ce and 1 eV on V)", "program": "dft", "known_error": "On oxides and halides of Ce and uranium in our tests, it missed measured formation enthalpies by 0.04 eV per atom on average."}, "notes": ["A learned potential took the relaxation's first steps, and DFT finished it. No distortion of lower symmetry was looked for, except any that an order of spins or orbitals brings, so the crystal may be unstable against one.", "The hull is built from a list of measured and predicted phases of these elements, in the same method. Most of those were relaxed by a learned potential and then loosely by DFT, which in a few left the potential's cell as it was.", "The energies of the metals with a U, and of O₂, F₂ and Cl₂, each have a shift that is fitted to measured formation enthalpies.", "A label such as Ba1 counts that element's sites, in the structure's order.", "The formation energy is relative to bcc Ba, Ce's fitted energy, V's fitted energy and O₂'s fitted energy.", "Our list of phases has no other structure of this formula, so none was compared.", "Its gap is called direct or indirect in the zone of the magnetic cell, which is twice as large as the crystal's primitive cell and folds its bands.", "In our tests on six oxides and oxyhalides of Ti or V with one d electron, the gap in r²SCAN with a U was 0.1 to 0.7 eV too narrow in three, but about 0.8 too wide in the three whose measured gaps are only 0.1 to 0.2 eV.", "r²SCAN+U can choose the wrong magnetic order, or give one to a crystal that really has none.", "A U can give moments to a compound with one d electron that really has none, as it does the metal SrVO₃, and VO₂, whose ions really pair.", "With a U, an order of the d orbitals can distort a crystal far more than it really does."], "caution": "Some of these results are doubtful; see the notes after them.", "structure": {"cell": {"a": 10.103, "b": 5.814, "c": 7.188, "beta": 90.1}, "sites": [["Ba", "2a", 0, 0, 0], ["Ba", "4c", 0.167, 0.4999, 0.319], ["Ce", "2b", 0, 0.0021, 0.5], ["V", "4c", 0.1624, 0.5086, 0.8396], ["O", "2a", 0, 0.4904, 0], ["O", "4c", 0.0853, 0.7297, 0.683], ["O", "4c", 0.0939, 0.2614, 0.6921], ["O", "4c", 0.1765, 0.9988, 0.3233], ["O", "4c", 0.245, 0.7089, 0.9923]], "relaxed_in": "r²SCAN+U (U = 1 eV on Ce and 1 eV on V)", "before_relaxation": {"source": "a calculated one from the Alexandria database", "space_group": "P-3m1", "cell": {"a": 5.84, "c": 7.255}, "sites": [["Ba", "1a", 0, 0, 0], ["Ba", "2d", "1/3", "2/3", 0.3233], ["Ce", "1b", 0, 0, 0.5], ["V", "2d", "1/3", "2/3", 0.8464], ["O", "3e", 0.5, 0, 0], ["O", "6i", 0.1774, 0.8226, 0.684]]}}, "values": {"formation_energy_eV_per_atom": -3.081, "energy_above_hull_meV_per_atom": 70, "band_gap_eV": 1.24, "gap_is_direct": true, "least_direct_gap_eV": 1.24, "density_g_per_cm3": 6.28, "volume_Å3_per_atom": 14.07, "magnetic_order": "antiferromagnetic", "kind_of_order_is_decided_in_this_method": true, "net_moment_μB_per_formula_unit": 0.0, "dimensions_of_bonding": 3, "is_polar": true, "nearest_neighbours_Å": {"V–O": 1.8, "Ce–O": 2.19, "Ba–O": 2.76}, "neighbours": {"Ba1": "12 O at 2.85 to 3.00 Å [BaO₁₂ cuboctahedron]", "Ba2": "12 O at 2.76 to 3.11 Å [BaO₁₂ cuboctahedron]", "Ce": "6 O (2 at 2.19, 2 at 2.23 and 2 at 2.25 Å) [CeO₆ octahedron, angles 87 to 96°]", "V": "6 O (5 at 1.80 to 2.01 and 1 at 2.32 Å) [VO₆ octahedron, uneven bonds, angles 83 to 97°]", "O1": "2 V at 2.01 Å (174° apart) and 4 Ba (2 at 2.84, 1 at 2.85 and 1 at 2.96 Å)", "O2, O3 and O4": "1 V at 1.88 to 2.01 Å, 1 Ce at 2.19 to 2.25 Å and 4 Ba at 2.85 to 3.11 Å", "O5": "2 V at 1.80 and 2.32 Å (171° apart) and 4 Ba at 2.76 to 3.00 Å"}, "shortest_distances_of_other_pairs_Å": {"Ba–V": 3.45, "Ba–Ce": 3.59}, "lowest_mixture_of_other_formulas": [{"formula": "Ba3V2O8", "space_group": "R-3m", "share_of_atoms": 0.578, "formation_energy_eV_per_atom": -3.077, "structure_is_from": "the Materials Project"}, {"formula": "BaCe2O4", "space_group": "Pnma", "share_of_atoms": 0.156, "formation_energy_eV_per_atom": -3.552, "structure_is_from": "the Materials Project"}, {"formula": "Ba2VO4", "space_group": "P2_1/c", "share_of_atoms": 0.156, "formation_energy_eV_per_atom": -2.958, "structure_is_from": "the Materials Project"}, {"formula": "CeVO3", "space_group": "P2_1/c", "share_of_atoms": 0.111, "formation_energy_eV_per_atom": -3.247, "structure_is_from": "the Materials Project"}], "energy_above_that_mixture_meV_per_atom": 70}, "notes_on_the_results": {"notes": ["The crystal's relaxation began in space group P-3m1 with 15 atoms in the primitive cell, and didn't keep that symmetry.", "Through its 12 O, Ba1 shares faces with 6 Ba, 2 Ce and 6 V, and corners with 12 Ba. Through its 12 O, Ba2 shares faces with 6 Ba, 3 Ce and 5 V, and corners with 12 Ba. Through its 6 O, Ce shares faces with 8 Ba, and corners with 6 V. Through its 6 O, V shares faces with 8 Ba, and corners with 3 Ce and 3 V (V–O–V 171 to 174°).", "Occupations of the f and d shells' natural orbitals, out of 1 for each spin, with U = 1 eV on Ce and 1 eV on V: Ce, 0.12, 0.10, 0.09, 0.05 × 3, 0.00 in both spins; V, majority 0.96, 0.36, 0.28, 0.25, 0.24 and minority 0.32, 0.27, 0.20, 0.19, 0.12.", "The electrons with a U may settle in several states, and this is the lowest that a search found in this cell. The orbitals with a U have less symmetry than the starting structure, and the atoms were free to follow."]}, "run_times": {"relaxation_and_ground_state": ["The learned potential PET-OMat, first guess at the structure, which DFT may not use (15 atoms): 7 s on 4 vCPUs (Intel Xeon).", "r²SCAN+U single point, 13 runs: from 42 s (15 atoms, 60 k-points, light settings) to 2.9 min (15 atoms, 4×4×4 k-mesh, spin-polarised) on 4 vCPUs (Intel Xeon), summing to 21 min.", "r²SCAN+U single point, 14 runs (spin-polarised): from 26 s (15 atoms, 60 k-points, light settings) to 6.2 min (60 atoms, 32 k-points, light settings) on 16 vCPUs (Intel Xeon), summing to 25 min.", "r²SCAN+U search for the lowest filling of the orbitals, 3 runs (spin-polarised, light settings): from 90 s to 5.6 min (both of those: 15 atoms, 18 k-points) on 4 vCPUs (Intel Xeon), summing to 8.9 min.", "r²SCAN+U relaxation, 2 runs (15 atoms, spin-polarised): 5.1 min (84 k-points, 14 steps) and 7.7 min (100 k-points, 17 steps) on 16 vCPUs (Intel Xeon).", "r²SCAN+U single point with band energies, 2 runs (30 atoms, 120 k-points, spin-polarised): 4.2 min (bands at 17 k-points) and 5.0 min (bands at 76 k-points) on 16 vCPUs (Intel Xeon).", "Together these used 14 vCPU-hours."]}}